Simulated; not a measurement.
{"formula": "C2H5LiS", "space_group": "P2_1/c", "property": "Seebeck coefficient against doping and temperature", "of": {"carriers": "holes"}, "method": {"name": "Boltzmann equation at a constant relaxation time, on r²SCAN's bands with spin–orbit coupling and without rVV10", "program": "The DFT code and BoltzTraP2 26.3.1", "known_error": "In our only tests with gaps over 1 eV in r²SCAN, on three oxides and TiCoSb, whose gaps reach 2.2 eV, it fell short of all 14 measured coefficients, typically by a third. Our checks add no k-points between the lines that a note describes, so a value can occasionally be off by several times what they show, above all where many bands cross near an edge, as in a supercell."}, "notes": ["Each mass is that of one parabolic band with as many holes and the same conductivity or Seebeck coefficient.", "While one sign of carrier conducts, the coefficient depends on how the relaxation time changes with energy, and not on its length. The second set of values has scattering in proportion to the density of states, which in doped crystals missed measurements by more, nearly always falling short, and sometimes had the wrong sign.", "The highest power factor is sought among the dopings of 10¹⁷ to 10²¹ per cm³ that give the coefficient the carriers' own sign, and leave the Fermi level within 0.5 eV of the gap.", "Doping only moves the Fermi level in the static crystal's bands, which is crude at 10²¹ per cm³. Phonon drag and polarons are left out, and whether the crystal can be so doped or so heated isn't calculated.", "The remaining notes are on the crystal's structure and ground state.", "The gap in r²SCAN+rVV10 is typically 20 to 30% too narrow, by our tests."], "caution": "Some of these results are doubtful; see the notes after them.", "structure": {"cell": {"a": 8.008, "b": 5.092, "c": 9.616, "beta": 102.57}, "sites": [["Li", "4e", 0.0062, 0.1473, 0.4034], ["C", "4e", 0.1869, 0.6907, 0.9696], ["C", "4e", 0.3421, 0.0861, 0.8149], ["H", "4e", 0.2579, 0.7295, 0.5715], ["H", "4e", 0.2722, 0.5502, 0.9331], ["H", "4e", 0.3096, 0.2388, 0.7335], ["H", "4e", 0.4181, 0.171, 0.9126], ["H", "4e", 0.4151, 0.5675, 0.276], ["S", "4e", 0.1423, 0.5497, 0.3452]], "relaxed_in": "r²SCAN+rVV10", "starting_structure": "a measured one from the Crystallography Open Database"}, "values": {"net_doping_per_cm3": [1e+18, 1e+19, 1e+20, 1e+21], "seebeck_coefficient_microvolt_per_K": {"300 K": [754, 556, 357, 159], "600 K": [786, 588, 389, 185], "900 K": [796, 597, 398, 194]}, "seebeck_coefficient_with_scattering_by_density_of_states_microvolt_per_K": {"300 K": [739, 540, 342, 150], "600 K": [789, 590, 392, 192], "900 K": [808, 610, 411, 210]}, "seebeck_coefficient_by_axis_microvolt_per_K": {"best conducting": {"300 K": [762, 563, 365, 165], "600 K": [790, 591, 392, 188], "900 K": [797, 599, 400, 195]}, "second": {"300 K": [744, 545, 347, 148], "600 K": [778, 580, 381, 178], "900 K": [791, 593, 394, 190]}, "third": {"300 K": [738, 540, 344, 165], "600 K": [809, 611, 413, 216], "900 K": [837, 638, 440, 240]}}, "conductivity_over_relaxation_time_1e18_per_ohm_m_s": {"300 K": [0.007, 0.07, 0.7, 6.4], "600 K": [0.005, 0.05, 0.5, 4.6], "900 K": [0.0038, 0.038, 0.38, 3.5]}, "conductivity_over_relaxation_time_by_axis_1e18_per_ohm_m_s": {"best conducting": {"300 K": [0.012, 0.12, 1.2, 12], "600 K": [0.0094, 0.094, 0.93, 8.7], "900 K": [0.0072, 0.072, 0.71, 6.6]}, "second": {"300 K": [0.0083, 0.083, 0.82, 7.3], "600 K": [0.0055, 0.055, 0.55, 4.9], "900 K": [0.004, 0.04, 0.4, 3.6]}, "third": {"300 K": [0.00033, 0.0033, 0.032, 0.27], "600 K": [0.00025, 0.0025, 0.025, 0.24], "900 K": [0.00022, 0.0022, 0.022, 0.21]}}, "fermi_level_below_the_valence_band_top_eV": {"300 K": [-0.17, -0.12, -0.05, 0.02], "600 K": [-0.39, -0.27, -0.15, -0.03], "900 K": [-0.62, -0.44, -0.26, -0.08]}, "conductivity_mass_in_electron_masses": {"300 K": [4.0, 4.0, 4.1, 4.4], "600 K": [5.6, 5.6, 5.6, 6.1], "900 K": [7.4, 7.4, 7.5, 8.1]}, "seebeck_mass_in_electron_masses": {"300 K": [7.5, 7.5, 7.4, 6.6], "600 K": [4.8, 4.8, 4.8, 4.2], "900 K": [3.5, 3.5, 3.4, 3.0]}, "highest_power_factor_over_relaxation_time_1e10_W_per_m_K2_s": {"300 K": 17, "600 K": 16, "900 K": 13}, "doping_at_that_power_factor_per_cm3": {"300 K": 7e+20, "600 K": 9e+20, "900 K": 9e+20}, "seebeck_coefficient_at_that_power_factor_microvolt_per_K": {"300 K": 185, "600 K": 199, "900 K": 201}, "gap_of_these_bands_eV": 3.67}, "ground_state": {"method": "r²SCAN+rVV10", "program": "dft", "energy_above_hull_meV_per_atom": 265, "magnetic_order": "none"}, "notes_on_the_results": {"notes": ["The bands have a gap of 3.67 eV, against a gap of 3.67 eV without spin–orbit coupling.", "Within 0.3 eV of their top, the valence bands have maxima at the zone-boundary point k = (0.5, 0.5, 0) (one valley, shared by 2 bands), at Γ (one valley, 0.04 eV lower) and at the zone-boundary point k = (0, 0, 0.5) (one valley, 0.09 eV lower). Here k is in the reciprocal axes of the conventional cell. Valleys with a barrier of under 15 meV between them count as one. Where two bands cross, the interpolation can make the crossing look like a valley.", "The sums count the calculated bands' states within 1.2 eV of the band edges, with BoltzTraP2's limit on the Fermi function's argument (fd._FD_XMAX) set to 60. For the second set, our script finds the mean squared velocity at each energy in bins of 0.005 meV, on up to eight randomly shifted k-meshes.", "BoltzTraP2 interpolated the bands from 925 k-points that symmetry leaves distinct, and misses further points near the edges by about 1 meV. The crystal's lattice planes lie up to 9.4 Å apart, so each k-point near a band edge was put on a line of 16 across the zone, at right angles to those planes. As a check, the sums were repeated with lines of half as many, and with a Fourier series that is smoother from one line to the next, each time with other random shifts. That changes the given tables of Seebeck coefficients and conductivities by 2% or less, with a coefficient's size taken as at least 86 μV/K and at most 500.", "The values without an axis are for grains of all orientations side by side. In so low a symmetry the axes are the conductivity's principal ones, which are found anew at each doping and temperature. It can conduct under 5% as well along the third as it does at best, so the coefficient there is of little use.", "The remaining notes are on the crystal's structure and ground state.", "Its volume ends 6% smaller than in the measured structure from which it began. The calculation leaves out thermal and zero-point expansion."]}, "run_times": {"this_property": ["r²SCAN single point (36 atoms, 24 k-points): 9 s on 4 vCPUs (AMD EPYC).", "r²SCAN single point (36 atoms, 100 k-points): 8 s on 16 vCPUs (AMD EPYC).", "r²SCAN single point with band energies, 3 runs (36 atoms, 24 k-points): from 8 s (bands at 44 k-points) to 12 s (bands at 79 k-points) on 16 vCPUs (AMD EPYC), summing to 28 s.", "r²SCAN+SOC single point with band energies, 3 runs (36 atoms, 24 k-points): from 10 s (bands at 5 k-points) to 72 s (bands at 216 k-points) on 16 vCPUs (AMD EPYC), summing to 1.7 min.", "r²SCAN+SOC single point with band energies, 3 runs (36 atoms, 24 k-points, bands at 239 k-points): 45 s to 3.0 min each on 16 vCPUs (Intel Xeon), summing to 5.9 min.", "BoltzTraP2, band interpolation and Boltzmann transport, 3 runs (36 atoms, 12 bands): from 19 s (472 irreducible k-points) to 25 s (925 irreducible k-points) on 4 vCPUs (AMD EPYC), summing to 66 s.", "BoltzTraP2, band interpolation and search for valleys (36 atoms, 12 bands, 214 irreducible k-points): 2 s on 4 vCPUs (Intel Xeon).", "Together these used 2.3 vCPU-hours."]}}